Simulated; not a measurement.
{"formula": "Ti5VAu2", "space_group": "P-4m2", "property": "Bader charges", "method": {"name": "r²SCAN, with Bader's analysis of the density", "program": "our DFT code", "known_error": "In our tests on over 100 crystals, our DFT code's and VASP's mean charges of an element differed by 0.01 e in the median, and by about 0.3 e at most, in perchlorates, where our DFT code's match a calculation with all the electrons."}, "notes": ["Sites are numbered by element in the order of the structure's list, and are given only where an element's atoms differ by 0.05 e or more.", "A Bader charge is not an oxidation state: in a salt it's usually smaller, and in an alloy it also counts how the atoms share the space.", "Our own script averages the atoms' charges, and gives any maximum of the density on a bond between two like atoms of a non-metal or metalloid to those atoms.", "Electrons between the atoms, as in an electride, count as an atom's unless the density has a maximum there.", "The values leave out spin–orbit coupling.", "The remaining notes are on the crystal's structure and ground state.", "r²SCAN can give a metal moments that are too large, or that the real one lacks, and can choose the wrong order."], "structure": {"cell": {"a": 5.044, "c": 5.088}, "sites": [["Ti", "1a", 0, 0, 0], ["Ti", "4k", 0.2473, 0.5, 0.258], ["V", "1d", 0, 0, 0.5], ["Au", "2g", 0, 0.5, 0.7579]], "relaxed_in": "r²SCAN", "starting_structure": "a calculated one from the Open Quantum Materials Database"}, "values": {"mean_charges_e": {"Ti": 0.91, "V": 0.26, "Au": -2.42}, "charges_of_unlike_sites_e": {"Ti1": 1.04, "Ti2": 0.88}, "mean_basin_volumes_Å3": {"Ti": 12.2, "V": 14.6, "Au": 26.8}}, "ground_state": {"method": "r²SCAN", "program": "our DFT code", "energy_above_hull_meV_per_atom": 0, "magnetic_order": "antiferromagnetic"}, "run_times": {"this_property": ["Our DFT code, r²SCAN single point with Bader charges (16 atoms, 350 k-points, spin-polarised): 62 s on 16 vCPUs (AMD EPYC)."]}}